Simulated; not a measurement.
{"formula": "YNi4ZnAl2", "space_group": "R-3m", "property": "Bader charges", "method": {"name": "r²SCAN, with Bader's analysis of the density", "program": "our DFT code", "known_error": "In our tests on over 100 crystals, our DFT code's and VASP's mean charges of an element differed by 0.01 e in the median, and by about 0.3 e at most, in perchlorates, where our DFT code's match a calculation with all the electrons."}, "notes": ["Sites are numbered by element in the order of the structure's list, and are given only where an element's atoms differ by 0.05 e or more.", "A Bader charge is not an oxidation state: in a salt it's usually smaller, and in an alloy it also counts how the atoms share the space.", "Our own script averages the atoms' charges, and gives any maximum of the density on a bond between two like atoms of a non-metal or metalloid to those atoms.", "Electrons between the atoms, as in an electride, count as an atom's unless the density has a maximum there."], "values": {"mean_charges_e": {"Y": 1.69, "Ni": -1.28, "Zn": 0.16, "Al": 1.64}, "charges_of_unlike_sites_e": {"Ni1": -0.9, "Ni2": -1.67}, "mean_basin_volumes_Å3": {"Y": 15.5, "Ni": 17.9, "Zn": 11.0, "Al": 7.7}}, "structure": {"cell": {"a": 4.019, "c": 24.376}, "sites": [["Y", "3a", 0, 0, 0], ["Ni", "6c", 0, 0, 0.1315], ["Ni", "6c", 0, 0, 0.405], ["Zn", "3b", 0, 0, 0.5], ["Al", "6c", 0, 0, 0.2374]], "relaxed_in": "r²SCAN", "starting_structure": "a calculated one from the Alexandria database"}, "ground_state": {"method": "r²SCAN", "program": "our DFT code", "energy_above_hull_meV_per_atom": 90, "magnetic_order": "none"}, "run_times": {"this_property": ["Our DFT code, r²SCAN single point with Bader charges (8 atoms, 800 k-points): 26 s on 4 vCPUs (AMD EPYC)."]}}